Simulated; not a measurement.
{"material": "amorphous Si₈₀P₂₀ oxide", "nominal_atomic_percent": {"O": 67.74, "P": 6.45, "Si": 25.81}, "how_its_cells_were_made": "The learned potential PET-MAD-S 1.6 cooled 6 melts of about 98 atoms (starting temperature 4300 to 4500 K) at 96 to 99 K/ps, with its pressure corrected to DFT's, to 45% of their starting temperature, and then to 300 K in a few ps. VASP, in r²SCAN+rVV10 without spin, then relaxed each glass's atoms and volume at 0 K. Springs kept the hot anions from pairing. So fast a quench leaves more disorder than a real glass has, and the composition may really crystallise or unmix.", "cell": "Number 4 of 6. One cell's values scatter about the glass's.", "atoms_in_the_cell": {"O": 65, "P": 6, "Si": 25}, "structure": {"method": "A learned potential's quench, last relaxed in r²SCAN+rVV10 by our DFT code.", "cubic_cell_side_angstrom": 11.101, "positions_angstrom": {"O": [[0.52, 0.62, 9.57], [1.01, 1.27, 0.93], [1.88, 2.06, 5.62], [3.46, 11.07, 5.4], [2.63, 8.71, 5.9], [10.43, 8.1, 1.21], [0.59, 8.39, 4.48], [5.33, 2.49, 9.02], [2.26, 9.88, 10.24], [5.45, 3.13, 6.5], [8.97, 5.62, 3.88], [8.04, 3.4, 10.36], [6.68, 4.57, 8.34], [1.05, 4.5, 6.91], [3.89, 4.44, 11.07], [10.63, 6.06, 5.54], [1.77, 7.08, 1.06], [3.26, 10.92, 1.27], [3.17, 5.14, 2.45], [10.8, 5.58, 0.15], [5.43, 8.19, 5.38], [0.22, 7.66, 9.96], [8.4, 5.92, 9.61], [0.73, 6.96, 7.53], [8.48, 8.24, 10.8], [5.96, 0.1, 8.06], [9.49, 1.31, 0.09], [9.21, 3.81, 8.09], [7.18, 2.26, 1.37], [0.2, 6.2, 3.0], [3.75, 6.77, 9.92], [4.36, 0.44, 10.13], [6.92, 7.02, 3.64], [7.75, 7.42, 6.02], [7.23, 4.79, 2.35], [9.01, 2.9, 2.95], [8.43, 6.77, 1.67], [1.48, 3.98, 0.99], [7.09, 8.06, 8.55], [8.93, 3.06, 5.61], [0.44, 9.5, 8.27], [11.09, 3.07, 10.24], [8.16, 1.42, 7.53], [6.47, 0.88, 5.59], [3.4, 2.45, 1.61], [9.5, 8.04, 7.85], [10.72, 1.82, 7.06], [6.61, 2.92, 3.98], [4.31, 7.19, 1.44], [1.76, 5.01, 9.69], [1.98, 6.4, 5.48], [10.91, 4.04, 4.17], [4.3, 2.16, 4.41], [2.56, 10.75, 7.85], [8.36, 9.36, 2.01], [7.9, 9.97, 6.81], [4.06, 4.63, 8.36], [4.68, 9.09, 10.88], [7.02, 0.91, 10.3], [2.17, 0.97, 3.31], [2.85, 7.6, 3.56], [0.87, 10.79, 5.91], [10.65, 1.44, 4.48], [6.22, 6.93, 10.77], [6.03, 5.63, 5.56]], "P": [[0.86, 5.86, 6.46], [10.56, 5.54, 4.05], [7.83, 6.08, 2.91], [6.34, 7.05, 5.33], [1.91, 7.87, 4.79], [8.9, 8.29, 1.2]], "Si": [[11.07, 1.54, 10.8], [0.3, 7.08, 0.36], [1.44, 10.51, 9.01], [0.48, 1.25, 5.81], [3.66, 10.33, 10.92], [2.43, 1.13, 1.73], [2.94, 6.73, 2.16], [9.27, 2.53, 7.11], [9.84, 2.8, 4.3], [2.97, 1.33, 4.66], [7.52, 7.25, 9.88], [4.72, 7.49, 11.01], [7.98, 1.95, 11.07], [5.36, 3.73, 7.99], [7.45, 3.15, 2.67], [8.04, 8.42, 7.27], [3.06, 3.99, 1.3], [8.09, 4.41, 9.11], [7.12, 0.29, 6.96], [5.72, 2.27, 5.17], [3.38, 5.2, 9.71], [0.7, 4.41, 10.76], [10.99, 8.02, 8.44], [5.68, 0.97, 9.39], [2.38, 10.29, 6.3]]}}, "density": {"method": "The volume that VASP's r²SCAN+rVV10 gave after the learned potential's quench.", "known_error": "It was 4% from the measured density (root mean square) in 45 oxide glasses and dense films.", "g_per_cm3": 2.34}, "thermal_conductivity": {"method": "Calculated by the harmonic theory of Allen and Feldman, in r²SCAN+rVV10 without spin, by our plane-wave PAW DFT code. That relaxed the cell's atoms again at its volume, to 0.003 eV/Å, and found its force constants by perturbation theory, at 500 eV and Γ. They were interpolated to 4×4×4 wavevectors, with the long-ranged forces of the Born charges. A mode's diffusivity sums its couplings to the others by the heat flux, and we gave that sum's delta function a Gaussian's standard deviation of 1.6 meV, which is four spacings of the lower half of the modes. The modes have Bose–Einstein statistics, and the structure is frozen at every temperature. Anharmonicity, the long free paths of sound waves, any electrons' heat and a film's interfaces are left out.", "known_error": "It usually reads low, and it failed its check on films. For about 55 bulk oxide glasses at room temperature, it gave a median 0.8 of the measured value, and 0.65 to 1.1 for eight in ten. About a quarter of those were measured as diffusivities, which we multiplied by our own heat capacities. For 19 oxide and nitride films the median was 0.8 too, but that range was 0.5 to 1.6, and it predicted the changes between one laboratory's films no better than assuming none. In–Zn and In–Ga–Zn oxides read 0.45 to 0.75, and no oxide of Hf or Zr could be checked. Other temperatures are nearly unchecked, and the cold values can be much lower still, as Si₃N₄'s was at 100 K.", "at_300_k_w_per_m_k": 0.823, "along_x_y_and_z_at_300_k_w_per_m_k": [0.751, 0.817, 0.902], "by_temperature_w_per_m_k": {"100 K": 0.402, "150 K": 0.563, "200 K": 0.676, "250 K": 0.76, "300 K": 0.823, "400 K": 0.912, "500 K": 0.968, "600 K": 1.01}}, "dielectric_response": {"method": "Perturbation theory in r²SCAN+rVV10 by our DFT code, on a shifted 2×2×2 mesh, with the ions' part from the harmonic modes at Γ. One soft mode can dominate that part in a cell.", "known_error": "These weren't themselves checked against measurements. In 356 oxide cells both constants were a median 2% above those of a method in VASP, whose static constant erred by about 25% against measured oxides. That one was 1.6 to 1.8 times too high for five of nine films with much La or Zr, and only 0.4 to 0.6 of the four highest measured constants, those of Nb₂O₅, SrTa₂O₆, LaLuO₃ and a bismuth borate.", "electronic_dielectric_constant": 2.21, "static_dielectric_constant": 4.16, "mean_born_charges_e": {"O": -1.56, "P": 3.34, "Si": 3.25}}, "run_times": ["r²SCAN+rVV10 relaxation, perturbation theory with a field and Allen–Feldman sums in our DFT code (96 atoms): 343 s on 16 vCPUs (AMD EPYC)."]}